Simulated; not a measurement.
{"formula": "Mo2O3", "space_group": "R-3c", "property": "core-level shift in X-ray photoemission", "of": {"line": "Mo 3d", "reference": "molybdenum, in space group 229"}, "method": {"name": "r²SCAN without a U or spin–orbit coupling, with a core electron taken out of one atom in a supercell of 80 atoms, and the valence electrons relaxed (ΔSCF). Our own script subtracts the reference crystal's result", "program": "VASP 6.6.1, with our DFT code and pydefect 0.10.1 for a charged supercell's images", "known_error": "Our only tests on magnets were ten lines of Fe, Co, Ni, NiO, Co₃Sn₂S₂, CuBi₂O₄ and VN (to which r²SCAN gives moments), of which divalent Cu's lay 1.5 eV below the measured one, and the others from 0.7 below to 0.4 above, while in ionic oxides without moments most lines were about 1 eV too high."}, "notes": ["The hole leaves the supercell charged. The screening part includes a correction of +0.35 eV for its periodic images, with the electrons' permittivity of 6.0 to 6.3 that our DFT code gives in PBEsol+U.", "Counted from the valence band's top, as the known error's measurements of such crystals are too, a shift tells as much of that top as of the atom's charge. Counted from the Fermi level, as most spectra are, the line would lie higher by up to that top's real distance from the conduction band. The top is r²SCAN's, whose error differs between kinds of state, so a small shift between two crystals with unlike tops may be the functional's.", "A positive shift is a higher binding energy than the reference's. The initial-state part is from the level's depth in the ground state, and the screening part is positive where the hole is screened less well than in the reference. Satellites, vibrations and surfaces are left out.", "The level's depth is from the crystal's own cell, and the screening part from two runs of the supercell with the same settings, with the hole and without. There the hole's atom is a species of its own, and the others may have softer PAW files.", "The reference was calculated at its measured structure.", "The remaining notes are on the crystal's structure and ground state.", "The gap in r²SCAN+U may be too narrow, but a U on Mo or W can also open a gap in a crystal that is really a metal.", "r²SCAN+U can choose the wrong magnetic order, or give one to a crystal that really has none."], "caution": "The crystal's structure or ground state is in some doubt; see the notes after the results.", "values": {"binding_energy_from_the_valence_band_top_eV": 228.95, "binding_energy_shift_eV": 1.05, "initial_state_part_eV": 0.14, "screening_part_eV": 0.91, "counted_from": "the valence band's top", "reference_counted_from": "the Fermi level"}, "structure": {"cell": {"a": 5.293, "c": 14.885}, "sites": [["Mo", "12c", 0, 0, 0.1546], ["O", "18e", 0.3099, 0, 0.25]], "relaxed_in": "r²SCAN+U (U = 2.7 eV on Mo)", "starting_structure": "a calculated one from the Open Quantum Materials Database"}, "ground_state": {"method": "r²SCAN+U", "program": "our DFT code", "energy_above_hull_meV_per_atom": 0, "magnetic_order": "antiferromagnetic"}, "notes_on_the_results": {"notes": ["The spins were started in the crystal's antiferromagnetic order, but without its U. The reference, molybdenum, is calculated with no moments allowed, so any shift includes what the moments themselves do. The calculated moment on Mo, if it is real, would split the line into a multiplet. That is left out, since the level is averaged over both spins, so a spectrum's tallest peak may lie elsewhere.", "The remaining notes are on the crystal's structure and ground state.", "The crystal's relaxation moved far from the starting structure.", "The lowest calculated mixture of competing phases rests on the fitted energy of Mo, with which that metal's compounds are usually off by 0.1 eV for each of its atoms, and seldom by over 0.3. Alloys and other metal-rich compounds of Mo are left out in r²SCAN+U, and one of them might lower the mixture.", "A U works against bonds between atoms of Mo or W, and favours moments in their place. In this crystal, atoms of Mo or W have moments, and their polyhedra share edges or faces. Not all such neighbours really bond. But if these do, their moments, their couplings and the gap may be false, and a form with shorter bonds may be more stable. An oxide may also seem much more stable than it is: of 36 with such moments, the U lowered the energy above the hull in 28, and by over 100 meV per atom in 11."]}, "run_times": {"this_property": ["Our DFT code, PBEsol+U DFPT permittivity and Born charges with their ground state (10 atoms, 196 k-points, further k-points of its own for the field's response, spin-polarised): 22 s on 16 vCPUs (AMD EPYC).", "pydefect, image-charge correction: 3 s on 4 vCPUs (AMD EPYC).", "Its runs, timed or not, include those on its reference."]}}